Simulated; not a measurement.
{"formula": "C8H12N2O2", "space_group": "P2_1/c", "property": "band gap", "method": {"name": "HSE06, without phonons or spin–orbit coupling, but for the values that name the coupling", "program": "dft", "known_error": ""}, "notes": ["Coordinates of k are in the reciprocal axes of the conventional cell."], "structure": {"cell": {"a": 3.73, "b": 10.102, "c": 10.349, "beta": 97.72}, "sites": [["C", "4e", 0.0988, 0.0364, 0.2471], ["C", "4e", 0.1753, 0.2446, 0.9582], ["C", "4e", 0.3054, 0.0241, 0.3792], ["C", "4e", 0.339, 0.1217, 0.4736], ["H", "4e", 0.0343, 0.6318, 0.2676], ["H", "4e", 0.0035, 0.2333, 0.8655], ["H", "4e", 0.0216, 0.2258, 0.039], ["H", "4e", 0.0997, 0.0435, 0.7678], ["H", "4e", 0.2804, 0.0232, 0.1735], ["H", "4e", 0.3891, 0.1698, 0.9654], ["O", "4e", 0.4369, 0.6876, 0.8186], ["N", "4e", 0.4668, 0.5966, 0.9067]], "relaxed_in": "r²SCAN+rVV10", "starting_structure": "a measured one from the Crystallography Open Database"}, "values": {"band_gap_eV": 3.4, "gap_type": "indirect", "valence_top_at": "Γ", "conduction_bottom_at": "zone-boundary point k = (0.5, 0, 0)", "least_direct_gap_eV": 3.5, "least_direct_gap_at": "Γ", "band_gap_with_spin_orbit_eV": 3.4}, "ground_state": {"method": "r²SCAN+rVV10", "program": "dft", "energy_above_hull_meV_per_atom": 277, "band_gap_eV": 2.65, "magnetic_order": "none"}, "notes_on_the_results": {"notes": ["Spin–orbit coupling doesn't change the gap in r²SCAN on this structure, and so is taken not to change HSE06's."]}, "run_times": {"this_property": ["HSE06 single point with band energies (48 atoms, 24 k-points, bands at 4 k-points): 18 s on 16 vCPUs (AMD EPYC).", "r²SCAN single point (48 atoms, 24 k-points): 8 s on 4 vCPUs (AMD EPYC).", "r²SCAN single point (48 atoms, 96 k-points): 11 s on 16 vCPUs (AMD EPYC).", "r²SCAN single point with band energies, 2 runs (48 atoms, 24 k-points): 5 s (bands at 17 k-points) and 12 s (bands at 86 k-points) on 16 vCPUs (AMD EPYC).", "r²SCAN+SOC single point with band energies (48 atoms, 24 k-points, with a search for the band edges over many further k-points): 11 s on 16 vCPUs (AMD EPYC).", "Together these used 16 vCPU-minutes.", "Of these, the runs added for a study of the band edges with spin–orbit coupling (methods run: r²SCAN, r²SCAN+SOC) used 11 vCPU-minutes.", "A calculation may also rest on runs that weren't added for it."]}}